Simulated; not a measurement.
{"formula": "C18H24CuN6O6", "space_group": "P-1", "property": "electric field gradients and quadrupole couplings", "method": {"name": "r²SCAN+rVV10", "program": "dft", "known_error": "In our tests on 74 crystals, none a known magnet or with a U, 83 quadrupole couplings lay typically 10% from the measured ones, but small ones can be far off, and in four salts with nearly degenerate d orbitals Fe's Mössbauer splittings were mostly 1.6 to 3 times too large."}, "notes": ["The gradients are for atoms at rest. Vzz is the tensor's principal value of largest size. A coupling is the size of eQVzz/h, for the isotope's tabulated quadrupole moment Q (Stone, IAEA, INDC(NDS)-0833, 2021). A site's number counts its element's sites in the structure's order.", "The gradients are those of the magnetic state, whose order, uneven filling of the orbitals or slight distortion can give a site a gradient or an asymmetry that the structure's symmetry forbids. Where it makes a site's atoms differ, the largest is given. An NQR line leaves out the hyperfine field of that order, which would split it.", "Our tests had no ²H, and no ¹⁴N in a molecule. Where water or a CH₃, NH₃ or NH₄ group turns, a measured coupling is an average, and can be far smaller.", "The remaining notes are on the crystal's structure and ground state.", "Without a U, the gap in r²SCAN+rVV10 of a compound with moments on an open d shell can be several times too narrow.", "r²SCAN+rVV10 can choose the wrong magnetic order, or give one to a crystal that really has none."], "caution": "Some of these results are doubtful; see the notes after them.", "values": {"sites": {"N1": {"Vzz_1e21_V_per_m2": 3.41, "asymmetry": 0.46, "isotope": "14N", "quadrupole_coupling_size_MHz": 1.68, "highest_NQR_line_MHz": 1.46}, "N2": {"Vzz_1e21_V_per_m2": -4.03, "asymmetry": 0.71, "isotope": "14N", "quadrupole_coupling_size_MHz": 1.99, "highest_NQR_line_MHz": 1.85}, "N3": {"Vzz_1e21_V_per_m2": -7.31, "asymmetry": 0.36, "isotope": "14N", "quadrupole_coupling_size_MHz": 3.61, "highest_NQR_line_MHz": 3.03}, "H1": {"Vzz_1e21_V_per_m2": 2.85, "asymmetry": 0.09, "isotope": "2H", "quadrupole_coupling_size_MHz": 0.197, "highest_NQR_line_MHz": 0.152}, "H2": {"Vzz_1e21_V_per_m2": 2.71, "asymmetry": 0.02, "isotope": "2H", "quadrupole_coupling_size_MHz": 0.188, "highest_NQR_line_MHz": 0.142}, "H3": {"Vzz_1e21_V_per_m2": 2.76, "asymmetry": 0.01, "isotope": "2H", "quadrupole_coupling_size_MHz": 0.191, "highest_NQR_line_MHz": 0.144}, "H4": {"Vzz_1e21_V_per_m2": 2.8, "asymmetry": 0.02, "isotope": "2H", "quadrupole_coupling_size_MHz": 0.193, "highest_NQR_line_MHz": 0.146}, "H5": {"Vzz_1e21_V_per_m2": 2.89, "asymmetry": 0.08, "isotope": "2H", "quadrupole_coupling_size_MHz": 0.199, "highest_NQR_line_MHz": 0.154}, "H6": {"Vzz_1e21_V_per_m2": 2.71, "asymmetry": 0.03, "isotope": "2H", "quadrupole_coupling_size_MHz": 0.187, "highest_NQR_line_MHz": 0.142}, "H7": {"Vzz_1e21_V_per_m2": 3.42, "asymmetry": 0.12, "isotope": "2H", "quadrupole_coupling_size_MHz": 0.236, "highest_NQR_line_MHz": 0.184}, "H8": {"Vzz_1e21_V_per_m2": 3.57, "asymmetry": 0.12, "isotope": "2H", "quadrupole_coupling_size_MHz": 0.247, "highest_NQR_line_MHz": 0.192}, "H9": {"Vzz_1e21_V_per_m2": 3.37, "asymmetry": 0.19, "isotope": "2H", "quadrupole_coupling_size_MHz": 0.233, "highest_NQR_line_MHz": 0.186}, "H10": {"Vzz_1e21_V_per_m2": 2.69, "asymmetry": 0.09, "isotope": "2H", "quadrupole_coupling_size_MHz": 0.186, "highest_NQR_line_MHz": 0.144}, "H11": {"Vzz_1e21_V_per_m2": 2.96, "asymmetry": 0.08, "isotope": "2H", "quadrupole_coupling_size_MHz": 0.204, "highest_NQR_line_MHz": 0.157}, "H12": {"Vzz_1e21_V_per_m2": 3.08, "asymmetry": 0.2, "isotope": "2H", "quadrupole_coupling_size_MHz": 0.213, "highest_NQR_line_MHz": 0.17}, "Cu": {"Vzz_1e21_V_per_m2": -2.65, "asymmetry": 0.59, "Vzz_axis": "towards a neighbouring N", "isotope": "63Cu", "quadrupole_coupling_size_MHz": 14.1, "highest_NQR_line_MHz": 7.46}, "C1": {"Vzz_1e21_V_per_m2": 4.13, "asymmetry": 0.33}, "C2": {"Vzz_1e21_V_per_m2": 0.81, "asymmetry": 0.65}, "C3": {"Vzz_1e21_V_per_m2": 2.72, "asymmetry": 0.92}, "C4": {"Vzz_1e21_V_per_m2": 4.16, "asymmetry": 0.39}, "C5": {"Vzz_1e21_V_per_m2": 0.81, "asymmetry": 0.94}, "C6": {"Vzz_1e21_V_per_m2": 1.53, "asymmetry": 0.38}, "C7": {"Vzz_1e21_V_per_m2": 2.96, "asymmetry": 0.94}, "C8": {"Vzz_1e21_V_per_m2": 3.46, "asymmetry": 0.72}, "C9": {"Vzz_1e21_V_per_m2": 1.66, "asymmetry": 0.37}, "O1": {"Vzz_1e21_V_per_m2": -13.7, "asymmetry": 0.36, "isotope": "17O", "quadrupole_coupling_size_MHz": 8.5, "highest_NQR_line_MHz": 2.49}, "O2": {"Vzz_1e21_V_per_m2": -14.4, "asymmetry": 0.22, "isotope": "17O", "quadrupole_coupling_size_MHz": 8.9, "highest_NQR_line_MHz": 2.65}, "O3": {"Vzz_1e21_V_per_m2": -13.2, "asymmetry": 0.85, "isotope": "17O", "quadrupole_coupling_size_MHz": 8.14, "highest_NQR_line_MHz": 2.21}}}, "structure": {"cell": {"a": 7.637, "b": 8.604, "c": 8.83, "alpha": 65.05, "beta": 87.06, "gamma": 67.25}, "sites": [["N", "2i", 0.0576, 0.1393, 0.1049], ["N", "2i", 0.1872, 0.7584, 0.1772], ["N", "2i", 0.439, 0.7805, 0.4979], ["H", "2i", -0.0031, 0.7291, 0.3511], ["H", "2i", 0.0538, 0.6127, 0.7058], ["H", "2i", 0.1409, 0.1811, 0.4243], ["H", "2i", 0.1604, 0.4662, 0.0946], ["H", "2i", 0.2134, 0.4115, 0.5558], ["H", "2i", 0.3468, 0.2467, 0.2117], ["H", "2i", 0.3206, 0.1075, 0.8221], ["H", "2i", 0.2796, 0.9931, 0.7395], ["H", "2i", 0.3124, 0.8395, 0.5349], ["H", "2i", 0.405, 0.7643, 0.0271], ["H", "2i", 0.3644, 0.5505, 0.7859], ["H", "2i", 0.4882, 0.8598, 0.3982], ["Cu", "1a", 0, 0, 0], ["C", "2i", 0.0089, 0.8487, 0.7531], ["C", "2i", 0.0667, 0.265, 0.2955], ["C", "2i", 0.1388, 0.6602, 0.3247], ["C", "2i", 0.1675, 0.2401, 0.0434], ["C", "2i", 0.1947, 0.3164, 0.1621], ["C", "2i", 0.2589, 0.4834, 0.4379], ["C", "2i", 0.3657, 0.6803, 0.1436], ["C", "2i", 0.4425, 0.3958, 0.3999], ["C", "2i", 0.4947, 0.5041, 0.2489], ["O", "2i", 0.1202, 0.9182, 0.677], ["O", "2i", 0.2345, 0.2647, 0.9097], ["O", "2i", 0.379, 0.026, 0.7663]], "relaxed_in": "r²SCAN+rVV10", "starting_structure": "a measured one from the Crystallography Open Database"}, "ground_state": {"method": "r²SCAN+rVV10", "program": "dft", "energy_above_hull_meV_per_atom": 147, "magnetic_order": "ferromagnetic", "kind_of_order_is_decided_in_this_method": false}, "notes_on_the_results": {"notes": ["By Löwdin's projections, Cu's d orbitals hold 9.36 electrons, and dxy + dx²−y² − (dxz + dyz)/2 − dz² is +0.24, with z along the axis of Vzz. These counts move charge from anions to cations, so they compare only between sites with like neighbours, and to about 0.03 electron. A positive imbalance makes Vzz more positive, but uneven p orbitals, which aren't counted, often outweigh it.", "Where the asymmetry is near 1, Vzz's sign and axis say little.", "The remaining notes are on the crystal's structure and ground state.", "Its volume ends 9% smaller than in the measured structure from which it began. The calculation leaves out thermal and zero-point expansion.", "The magnetic order is undecided, since the lowest states are too close to rank with confidence. The spins lie 7.6 Å or more apart and hardly couple, so they would be paramagnetic at all but the lowest temperatures."]}, "run_times": {"this_property": ["r²SCAN+rVV10 single point with electric field gradients (55 atoms, 80 k-points, spin-polarised): 77 s on 16 vCPUs (AMD EPYC).", "r²SCAN+rVV10 single point (55 atoms, 80 k-points, spin-polarised): 57 s on 16 vCPUs (AMD EPYC).", "Together these used 36 vCPU-minutes."]}}